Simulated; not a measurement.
{"formula": "Mn2NiGaN", "space_group": "P4/mmm", "property": "magnetic ground state among collinear orders", "method": {"name": "r²SCAN", "program": "dft", "known_error": "On metals of V to Ni other than oxides and halides in our tests, it told rightly whether a magnet has a net moment or is an antiferromagnet in 82 of 96, made strong magnets' net moments 14% too large on average, and gave moments to 13 of 22 that have no magnetic order. Its competing phases and elements may have used any of our builds. Put on one zero, their energies agreed within 0.13 meV per atom in nine of ten, but about one magnetic run in fifty ended in another state."}, "notes": ["The moments are spins alone, and a site's is that within a sphere whose radius is about 0.4 of its atom's shortest bond.", "Plain r²SCAN's moments in the antiferromagnetic metals that we tested were about right where the measured ones are large, but 1 to 2 μB too high where those are about 2 μB or less. Plain r²SCAN also gives moments, small or large, to many metals that have no magnetic order."], "caution": "Some of these results are doubtful; see the notes after them.", "structure": {"cell": {"a": 3.899, "c": 3.846}, "sites": [["Mn", "2e", 0, 0.5, 0.5], ["Ni", "1a", 0, 0, 0], ["Ga", "1c", 0.5, 0.5, 0], ["N", "1b", 0, 0, 0.5]], "relaxed_in": "r²SCAN", "starting_structure": "a calculated one from the Alexandria database"}, "values": {"magnetic_order": "antiferromagnetic", "kind_of_order_is_decided_in_this_method": true, "net_moment_μB_per_formula_unit": 0.0, "site_moments_μB": {"Mn": [2.92, -2.92], "Ga": [0.13, -0.13, 0.0]}, "list_of_orders": [{"order": "the ground state's order (spins opposed in half of the Mn–Mn pairs at 2.76 Å, none at 3.82 Å, none of the other Mn–Mn pairs at 3.91 Å and all of the bridged Mn–Mn pairs at 3.91 Å)", "energy_meV_per_magnetic_atom": -92}, {"order": "spins opposed in half of the Mn–Mn pairs at 2.76 Å, all at 3.82 Å, all of the other Mn–Mn pairs at 3.91 Å and all of the bridged Mn–Mn pairs at 3.91 Å", "energy_meV_per_magnetic_atom": -65}, {"order": "spins opposed in all of the Mn–Mn pairs at 2.76 Å, none at 3.82 Å, none of the other Mn–Mn pairs at 3.91 Å and none of the bridged Mn–Mn pairs at 3.91 Å", "energy_meV_per_magnetic_atom": -57}, {"order": "parallel spins", "energy_meV_per_magnetic_atom": 0}]}, "ground_state": {"method": "r²SCAN", "program": "dft", "energy_above_hull_meV_per_atom": 131}, "notes_on_the_results": {"notes": ["By their coarse meshes of k-points, the list's energies can be several meV off.", "Spins are opposed in half of the Mn–Mn pairs at 2.76 Å and in none at 3.85 Å. The pairs that N bridges at over 140° are Mn–N–Mn at 3.90 Å (180°), all opposed.", "This is the lowest state found from nine collinear starts. The list's distances and energies, per Mn, are from rougher runs with fewer k-points, on the structure relaxed from parallel spins. With the two compared states relaxed and with the full k-points, this state lies 94 meV per Mn below parallel spins. The list leaves out further states, from −46 up.", "In its magnetic order, a distortion shifts atoms by up to 0.02 Å, which is averaged out in the structure that is given."]}}